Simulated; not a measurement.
{"material": "amorphous SiO₂/largely crystalline HfO₂ with an oxide layer of 75% Ga and 25% Ti", "family": "dipole layers between amorphous silica and largely crystalline hafnia", "design": {"dopant": "Ga", "codopant": "Ti", "share": 25}, "added_cations_1e14_per_cm2": {"Ga": 5.44, "Ti": 1.81}, "method": "Learned potentials made this structure. NEP89 quenched the two films, and PET-MAD relaxed them, and then, with every mass set to 25 u, melted the middle of the stack at 5000 K, held it at 3200 K for 4.5 ps, cooled it to 1400 K in 9 ps and then to 100 K, and relaxed it. r²SCAN at 500 eV (PAW, Γ point, dipole correction) then relaxed it for up to 12 steps, towards 0.12 eV/Å. Atoms tagged 0 stayed where the potentials put them, and those tagged 2 moved as one body. The undoped stacks' and crystalline oxides' values were calculated beforehand in the DFT code, with the same PAW files. A threshold shift is the vacuum step of a blank, which is the same stack with a layer of HfO₂, less this stack's.", "check_against_measurements": "This method missed its check: for six elements, differences between mean shifts were 0.32 V off, where 0.25 was allowed and predicting no change gives 0.44. That supports a large change's direction, and not its size. The other quantities are unchecked. No measured shift was compared for Ga. Measured with Ti alone, in other stacks: about +0.25 V for 1 nm of its oxide (Maeng et al., Applied Physics Letters 96, 082905, 2010).", "limits": "There is no silicon channel, gate metal or fixed charge, and the layer was put at the interface by hand. The potentials have no explicit long-range electrostatics. PET-MAD's energies favour large dipoles more than r²SCAN's do, so it probably exaggerates differences between layers. The slab's free faces can set its gap. The melt's height is fixed by an assumed volume for each oxide, which the added thickness mostly repeats.", "note": "This is one small glass. Its step scatters from glass to glass by 0.6 to 1.2 V, depending on the layer, so only the mean of many is a prediction. A state's shares are as the DFT code divides it among the atoms, and another division would give other shares.", "zero_of_the_shifts": "The blank only adds HfO₂ to HfO₂, which should shift nothing, yet its vacuum step lies 0.26 ± 0.05 V from that of the stack with no layer, for an unknown cause. So the zero of these shifts is unsure by about that much, and those from the blank were mostly more negative than the measured ones.", "threshold_shift_of_all_cells_V": {"mean": 0.077, "standard_error": 0.066, "cells": 128, "mean_from_the_stack_with_no_layer": 0.342}, "r2SCAN": {"vacuum_step_hafnia_less_silica_eV": -2.444, "slab_gap_eV": 3.647, "highest_filled_state_shares": {"Si": 0.03, "O": 0.97, "Hf": 0.0, "Ga": 0.0, "Ti": 0.0}, "lowest_empty_state_shares": {"Si": 0.01, "O": 0.22, "Hf": 0.02, "Ga": 0.06, "Ti": 0.69}, "threshold_shift_V": 0.66, "largest_force_left_eV_per_angstrom": 0.085, "dopants": {"Ga": {"effective_coordination_number": 4.28, "oxygen_bond_angstrom": 1.881, "share_of_its_oxygens_on_Si": 0.2, "share_of_its_oxygens_on_Hf": 0.72}, "Ti": {"effective_coordination_number": 3.78, "oxygen_bond_angstrom": 1.821, "share_of_its_oxygens_on_Si": 0.25, "share_of_its_oxygens_on_Hf": 0.38}}, "Si_O_Si_bridges": 43, "oxygens_on_one_Si": 10, "O_O_bonds": 0}, "structure_from_the_learned_potentials": {"cell_angstrom": [10.5, 10.5, 29.0], "elements": "Si Si Si O O Si O Si O O O O O Si O Si O Si O O O Si O O Si O O O O O Si Si Si O Si Si O Si O O O O Si O Si O O O O O Si Si O O O Si Si O O O Si O O Si O O O O O O O O O O Hf O Hf Hf Hf O O Hf O O O O O O Hf Hf O Hf Hf O O Hf Hf O O Hf Hf Hf O O O Hf O Hf O Hf Hf O O O O O Hf O O Hf O O O O O O O O O O Hf O O O O O Hf O O Hf O O O Hf O O O Ga Ti O Ga O O O Ga O Ti O O Ga Ga O Ga O O", "tags": "011111111000010101011101111100100011001111100111110000000001000010010111211122221121122112212122121221212111221211121122111121211211222121222221111111111111111111111", "positions_angstrom": [[6.223, 4.49, 6.65], [5.919, 4.222, 9.732], [8.372, 2.646, 10.632], [2.543, 2.702, 12.071], [2.066, 8.352, 17.526], [1.487, 5.753, 10.632], [1.1, 4.93, 9.294], [9.488, 7.016, 11.42], [0.114, 5.859, 11.501], [4.187, 0.811, 5.999], [7.568, 8.087, 6.101], [6.368, 3.982, 8.178], [7.666, 4.291, 5.902], [6.264, 9.195, 11.9], [9.73, 7.758, 7.582], [2.507, 1.787, 13.41], [4.166, 2.169, 8.193], [0.94, 10.329, 14.777], [9.373, 4.705, 7.836], [3.756, 6.856, 15.533], [3.614, 0.635, 13.064], [3.625, 10.342, 11.665], [4.89, 8.663, 6.454], [9.785, 5.648, 18.225], [8.103, 2.595, 13.627], [5.909, 5.809, 9.901], [8.508, 6.719, 10.12], [6.877, 10.303, 10.893], [3.679, 10.112, 8.293], [10.27, 10.38, 7.31], [7.45, 0.112, 9.423], [9.988, 9.17, 8.324], [6.169, 7.696, 6.91], [6.127, 0.39, 8.475], [6.912, 7.054, 9.879], [3.628, 3.883, 11.731], [9.416, 6.224, 5.552], [9.2, 7.764, 6.047], [9.72, 3.415, 10.211], [2.688, 5.144, 11.461], [4.654, 9.144, 11.908], [10.328, 8.416, 11.2], [1.29, 8.651, 10.476], [8.571, 9.499, 9.001], [10.389, 3.931, 8.849], [6.616, 7.787, 11.262], [8.26, 1.496, 9.515], [7.116, 3.63, 10.622], [2.044, 7.244, 10.343], [9.866, 0.828, 18.064], [9.216, 4.729, 6.206], [3.746, 9.859, 6.673], [6.428, 7.874, 8.533], [5.076, 3.48, 6.044], [2.205, 9.547, 6.132], [0.645, 10.102, 5.976], [0.906, 2.618, 6.307], [0.977, 9.071, 8.944], [0.717, 1.18, 5.504], [4.541, 3.659, 10.381], [3.995, 2.358, 6.573], [5.842, 6.102, 6.612], [2.51, 2.918, 6.181], [4.596, 0.791, 8.956], [4.25, 0.821, 10.515], [0.59, 2.769, 7.927], [10.373, 3.712, 5.63], [2.179, 9.764, 11.222], [10.183, 8.895, 5.281], [1.135, 0.925, 13.606], [8.378, 2.054, 12.131], [4.539, 4.129, 13.004], [9.796, 4.689, 21.896], [6.296, 1.576, 18.266], [1.185, 4.645, 18.222], [5.292, 3.896, 16.19], [1.047, 0.554, 22.19], [6.296, 8.463, 23.286], [2.792, 3.216, 23.289], [6.296, 9.937, 21.897], [7.207, 3.908, 13.908], [9.855, 2.017, 19.649], [6.295, 1.964, 21.704], [1.065, 0.741, 20.052], [2.914, 3.183, 17.734], [4.544, 1.92, 23.662], [1.046, 1.925, 23.662], [4.598, 0.862, 20.072], [6.398, 2.698, 19.824], [9.795, 3.218, 23.289], [2.797, 9.939, 21.903], [9.899, 7.244, 19.572], [6.292, 3.215, 23.288], [6.137, 6.232, 14.592], [1.046, 7.173, 23.662], [9.799, 8.467, 23.291], [4.946, 10.344, 18.184], [2.796, 1.967, 21.703], [9.099, 5.63, 15.354], [4.545, 0.553, 22.188], [4.543, 5.801, 22.182], [7.952, 9.915, 14.915], [6.299, 7.213, 21.7], [4.507, 6.134, 20.028], [8.041, 1.92, 23.66], [0.959, 9.994, 18.317], [5.701, 6.573, 17.651], [2.892, 2.047, 19.587], [8.046, 7.17, 23.655], [1.045, 5.806, 22.186], [6.073, 7.402, 19.486], [1.042, 4.367, 23.715], [4.455, 3.425, 19.678], [0.507, 3.723, 16.695], [4.674, 1.181, 16.476], [4.544, 4.361, 23.71], [6.49, 2.123, 16.318], [1.07, 6.021, 20.006], [9.802, 1.969, 21.705], [2.796, 8.465, 23.289], [6.439, 4.478, 18.771], [8.414, 3.426, 19.713], [9.885, 9.889, 14.816], [8.134, 0.797, 20.054], [8.044, 4.362, 23.711], [7.968, 6.556, 19.913], [9.798, 9.939, 21.902], [1.106, 8.563, 19.817], [1.046, 3.237, 19.612], [6.295, 4.686, 21.897], [2.748, 7.379, 19.481], [2.83, 5.829, 18.066], [4.547, 7.168, 23.655], [2.794, 7.216, 21.702], [9.806, 7.219, 21.703], [2.877, 0.5, 18.248], [8.044, 5.801, 22.184], [4.717, 9.066, 16.47], [2.792, 4.689, 21.9], [8.045, 0.551, 22.189], [4.548, 9.61, 23.714], [8.044, 9.611, 23.714], [1.048, 9.615, 23.719], [4.558, 4.721, 18.014], [1.904, 9.018, 14.606], [7.273, 1.428, 14.496], [7.508, 8.036, 15.603], [9.539, 3.874, 15.709], [7.986, 6.583, 14.445], [8.083, 3.433, 16.858], [2.877, 1.787, 16.4], [6.88, 9.406, 13.348], [9.539, 2.787, 14.3], [2.836, 2.565, 14.767], [5.511, 4.516, 14.406], [9.536, 8.839, 18.39], [3.013, 8.365, 15.924], [8.713, 7.035, 12.842], [1.439, 0.444, 16.244], [5.603, 7.411, 15.997], [8.207, 4.674, 18.306], [7.489, 0.198, 16.694], [8.226, 10.22, 18.392], [6.662, 9.235, 18.797], [4.307, 8.638, 19.298]]}, "structure_after_r2SCAN": {"cell_angstrom": [10.5, 10.5, 29.0], "elements": "Si Si Si O O Si O Si O O O O O Si O Si O Si O O O Si O O Si O O O O O Si Si Si O Si Si O Si O O O O Si O Si O O O O O Si Si O O O Si Si O O O Si O O Si O O O O O O O O O O Hf O Hf Hf Hf O O Hf O O O O O O Hf Hf O Hf Hf O O Hf Hf O O Hf Hf Hf O O O Hf O Hf O Hf Hf O O O O O Hf O O Hf O O O O O O O O O O Hf O O O O O Hf O O Hf O O O Hf O O O Ga Ti O Ga O O O Ga O Ti O O Ga Ga O Ga O O", "tags": "011111111000010101011101111100100011001111100111110000000001000010010111211122221121122112212122121221212111221211121122111121211211222121222221111111111111111111111", "positions_angstrom": [[6.223, 4.49, 6.65], [5.951, 4.227, 9.734], [8.396, 2.624, 10.606], [2.665, 2.719, 12.137], [2.359, 8.286, 17.558], [1.522, 5.735, 10.634], [1.125, 4.902, 9.306], [9.55, 7.02, 11.403], [0.161, 5.858, 11.516], [4.187, 0.811, 5.999], [7.568, 8.087, 6.101], [6.368, 3.982, 8.178], [7.666, 4.291, 5.902], [6.352, 9.238, 11.895], [9.73, 7.758, 7.582], [2.678, 1.775, 13.445], [4.166, 2.169, 8.193], [1.161, 10.272, 14.815], [9.373, 4.705, 7.836], [3.966, 6.823, 15.555], [3.737, 0.598, 13.058], [3.693, 10.309, 11.653], [4.89, 8.663, 6.454], [10.094, 5.592, 18.252], [8.349, 2.613, 13.594], [6.021, 5.805, 9.961], [8.583, 6.724, 10.101], [6.922, 10.375, 10.898], [3.679, 10.112, 8.293], [10.27, 10.38, 7.31], [7.464, 0.133, 9.401], [9.988, 9.17, 8.324], [6.169, 7.696, 6.91], [6.127, 0.39, 8.475], [6.984, 7.076, 9.869], [3.701, 3.924, 11.743], [9.416, 6.224, 5.552], [9.2, 7.764, 6.047], [9.709, 3.454, 10.213], [2.712, 5.154, 11.507], [4.742, 9.125, 11.878], [10.382, 8.424, 11.215], [1.331, 8.642, 10.46], [8.571, 9.499, 9.001], [10.389, 3.931, 8.849], [6.75, 7.847, 11.244], [8.304, 1.502, 9.464], [7.087, 3.536, 10.635], [2.06, 7.224, 10.301], [10.174, 0.786, 18.061], [9.216, 4.729, 6.206], [3.746, 9.859, 6.673], [6.428, 7.874, 8.533], [5.076, 3.48, 6.044], [2.205, 9.547, 6.132], [0.645, 10.102, 5.976], [0.906, 2.618, 6.307], [0.977, 9.071, 8.944], [0.717, 1.18, 5.504], [4.542, 3.714, 10.354], [3.995, 2.358, 6.573], [5.842, 6.102, 6.612], [2.51, 2.918, 6.181], [4.596, 0.791, 8.956], [4.27, 0.824, 10.516], [0.59, 2.769, 7.927], [10.373, 3.712, 5.63], [2.243, 9.727, 11.23], [10.183, 8.895, 5.281], [1.307, 0.923, 13.694], [8.512, 2.038, 12.104], [4.684, 4.191, 12.966], [10.133, 4.684, 21.904], [6.651, 1.552, 18.26], [1.498, 4.604, 18.204], [5.567, 3.851, 16.17], [1.384, 0.549, 22.196], [6.633, 8.458, 23.293], [3.129, 3.211, 23.296], [6.633, 9.932, 21.904], [7.415, 3.904, 13.886], [10.164, 1.973, 19.654], [6.632, 1.959, 21.711], [1.383, 0.715, 20.061], [3.21, 3.128, 17.733], [4.881, 1.914, 23.669], [1.382, 1.92, 23.669], [4.952, 0.87, 20.066], [6.676, 2.669, 19.82], [10.132, 3.213, 23.296], [3.134, 9.934, 21.91], [10.221, 7.205, 19.578], [6.629, 3.21, 23.295], [6.327, 6.174, 14.63], [1.382, 7.168, 23.669], [10.136, 8.462, 23.298], [5.286, 10.3, 18.176], [3.133, 1.962, 21.71], [9.362, 5.638, 15.352], [4.882, 0.548, 22.195], [4.88, 5.796, 22.189], [8.161, 9.867, 14.876], [6.636, 7.208, 21.707], [4.834, 6.121, 20.05], [8.378, 1.915, 23.667], [1.273, 9.948, 18.348], [5.98, 6.548, 17.649], [3.207, 2.017, 19.582], [8.383, 7.165, 23.662], [1.382, 5.801, 22.193], [6.395, 7.362, 19.485], [1.378, 4.362, 23.722], [4.757, 3.414, 19.664], [0.803, 3.726, 16.66], [4.987, 1.145, 16.493], [4.881, 4.356, 23.717], [6.795, 2.11, 16.311], [1.4, 5.99, 20.003], [10.138, 1.964, 21.712], [3.133, 8.46, 23.296], [6.754, 4.448, 18.747], [8.716, 3.371, 19.701], [10.1, 9.852, 14.884], [8.479, 0.727, 20.068], [8.381, 4.357, 23.718], [8.298, 6.535, 19.942], [10.135, 9.934, 21.909], [1.433, 8.533, 19.844], [1.346, 3.196, 19.587], [6.632, 4.681, 21.904], [3.078, 7.342, 19.481], [3.154, 5.777, 18.084], [4.884, 7.163, 23.662], [3.131, 7.211, 21.709], [10.143, 7.214, 21.71], [3.201, 0.454, 18.275], [8.381, 5.796, 22.191], [4.963, 9.026, 16.483], [3.129, 4.684, 21.907], [8.382, 0.546, 22.196], [4.884, 9.604, 23.72], [8.381, 9.606, 23.721], [1.385, 9.61, 23.726], [4.87, 4.686, 17.983], [2.098, 8.953, 14.597], [7.61, 1.433, 14.524], [7.702, 8.004, 15.571], [9.847, 3.888, 15.655], [8.175, 6.52, 14.449], [8.406, 3.396, 16.823], [3.188, 1.718, 16.408], [6.971, 9.466, 13.348], [9.808, 2.885, 14.185], [3.1, 2.524, 14.796], [5.698, 4.474, 14.362], [9.852, 8.798, 18.408], [3.24, 8.345, 15.922], [8.786, 7.051, 12.838], [1.748, 0.346, 16.273], [5.824, 7.382, 15.996], [8.529, 4.602, 18.281], [7.731, 0.12, 16.675], [8.542, 10.186, 18.365], [6.992, 9.189, 18.798], [4.633, 8.612, 19.311]]}, "run_times": ["melt and quench of 2 cells with the learned potential PET-MAD, 64 runs (165 atoms): 2,139 to 5,651 s each on 4 vCPUs (AMD EPYC, Intel Xeon).", "r²SCAN relaxation, 128 runs (165 atoms): 107 to 778 s each on 16 vCPUs (AMD EPYC, Intel Xeon).", "HSE06 single point, 4 runs (165 atoms): 545 to 797 s each on 16 vCPUs (AMD EPYC)."]}